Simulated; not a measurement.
{"formula": "Ba5Ga5Sn", "space_group": "P-6m2", "property": "surface energy and work function", "of": {"face": "(1 0 -1 1)", "terminations": ["half a plane of BaGa, with 2 Ba at 0.60 Å beneath it as cut", "half a plane of BaGa, with BaGa at 0.98 Å and Ba at 1.95 Å beneath it as cut"]}, "method": {"name": "r²SCAN on a slab", "program": "dft"}, "notes": ["The cut leaves half of one plane on each side, and a face that ends in a whole plane can have very different values.", "The cut breaks 19.2 Ba–Ga (3.50 to 3.77 Å), 10.3 Ba–Ba (3.65 to 4.46 Å), 4.8 Ba–Sn (3.50 to 4.15 Å) and 2.7 Ga–Ga (2.65 to 2.67 Å) bonds per nm², for the two new faces together.", "The slab's two sides differ, so its energy and stress are their means, and any pair of numbers is in the order of the terminations.", "The slab is bare and stoichiometric. A learned potential (PET-OMat) chose its cut and starting positions, from which r²SCAN relaxed it, with its middle held.", "The values leave out spin–orbit coupling."], "caution": "Some of these results are doubtful; see the notes after them.", "values": {"mean_surface_energy_J_per_m2": null, "work_function_eV": null}, "structure": {"cell": {"a": 6.06, "c": 10.848}, "sites": [["Ba", "1a", 0, 0, 0], ["Ba", "2h", "1/3", "2/3", 0.3316], ["Ba", "2i", "2/3", "1/3", 0.2055], ["Ga", "2g", 0, 0, 0.3352], ["Ga", "3k", 0.8133, 0.1867, 0.5], ["Sn", "1c", "1/3", "2/3", 0]], "relaxed_in": "r²SCAN", "starting_structure": "a calculated one from the Materials Project", "slab": {"atoms": 66, "thickness_A": 14.2, "surface_cell": {"a": 12.12, "b": 12.43, "gamma": 75.9}}}, "ground_state": {"method": "r²SCAN", "program": "dft", "energy_above_hull_meV_per_atom": 10, "magnetic_order": "none"}, "notes_on_the_results": {"notes": ["More than 3.5 Å below the face, neighbouring atoms move 0.5 Å against each other as the slab relaxes, so it may no longer be a piece of this crystal. So its figures are unreliable, and none is given as a value."], "on_the_method": {"known_error": "None applies, since it gives no value."}}, "run_times": {"this_property": ["The learned potential PET-OMat, first guess at the structure, which DFT may not use (11 atoms): 8 s on 4 vCPUs (Intel Xeon).", "The learned potential PET-OMat, screening and relaxations of candidate slabs, 3 runs (at most 112 atoms): from 95 s (1 face) to 6.7 min (12 faces) on 16 vCPUs (AMD EPYC), summing to 9.9 min.", "r²SCAN relaxation in a fixed cell, 6 runs (cell with vacuum): from 13 s (11 atoms, 36 k-points, 4 steps) to 5.5 min (66 atoms, 9 k-points, 8 steps) on 16 vCPUs (AMD EPYC), summing to 10 min.", "r²SCAN single point, 3 runs (11 atoms): from 34 s (81 k-points, cell with vacuum) to 2.3 min (585 k-points) on 4 vCPUs (AMD EPYC), summing to 3.5 min.", "r²SCAN single point, 8 runs: from 33 s (22 atoms, 45 k-points, cell with vacuum) to 4.7 min (66 atoms, 25 k-points, cell with vacuum) on 16 vCPUs (AMD EPYC), summing to 13 min.", "Together these used 9.0 vCPU-hours.", "These runs were for 6 cuts of its faces together."]}}